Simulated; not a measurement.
{"formula": "Sr3MoO6", "space_group": "R-3", "property": "electronic permittivity and Born charges", "method": {"name": "HSE06 perturbation theory, with the ions held, on the structure from r²SCAN", "program": "dft", "known_error": "In our tests of HSE06 on 19 crystals without moments, the electronic permittivity was typically 2% from the measured one, and at worst 35% too low."}, "notes": ["The indices and the reflectance, at normal incidence, hold well below the gap and above the vibrations, and the polarisability is by Clausius and Mossotti's relation. A single permittivity is a mean over directions, and the single index and the reflectance follow from the mean electronic permittivity. The principal indices are listed lowest first, and the birefringence is their spread.", "Tensors have x along a and y in the plane of a and b, and a Born tensor is that of the atom at its site's listed position, with a row for each direction of the field. An element's sites are numbered in the structure's order.", "The structure's stability wasn't tested in HSE06.", "The remaining notes are on the crystal's structure and ground state.", "The gap in r²SCAN is typically 20 to 30% too narrow, by our tests."], "structure": {"cell": {"a": 9.817, "c": 11.451}, "sites": [["Sr", "18f", 0.0411, 0.2698, 0.2052], ["Mo", "3a", 0, 0, 0], ["Mo", "3b", 0, 0, 0.5], ["O", "18f", 0.0259, 0.1709, 0.9014], ["O", "18f", 0.0255, 0.1763, 0.4069]], "relaxed_in": "r²SCAN", "starting_structure": "a calculated one from the Alexandria database"}, "values": {"electronic_permittivity": 3.64, "refractive_index": 1.91, "principal_refractive_indices": [1.877, 1.922, 1.922], "birefringence": 0.045, "reflectance_below_the_gap": 0.097, "electronic_polarisability_Å3_per_formula_unit": 17.8, "electronic_permittivity_tensor": [[3.69, 0, 0], [0, 3.69, 0], [0, 0, 3.52]], "born_charges_e": [{"site": "Sr", "mean": 2.55, "tensor": [[2.31, -0.1, -0.16], [-0.04, 2.89, -0.07], [-0.39, 0.12, 2.44]]}, {"site": "Mo1", "mean": 7.04, "tensor": [[6.76, 0.05, 0], [-0.05, 6.76, 0], [0, 0, 7.61]]}, {"site": "Mo2", "mean": 7.16, "tensor": [[7.75, 0.19, 0], [-0.19, 7.75, 0], [0, 0, 5.98]]}, {"site": "O1", "mean": -2.45, "tensor": [[-1.94, 0.52, -0.52], [0.54, -3.06, 1.17], [-0.51, 1.23, -2.36]]}, {"site": "O2", "mean": -2.46, "tensor": [[-1.77, 0.6, -0.42], [0.6, -3.26, 1.14], [-0.35, 1.09, -2.35]]}]}, "ground_state": {"method": "r²SCAN", "program": "dft", "energy_above_hull_meV_per_atom": 27, "magnetic_order": "none"}, "notes_on_the_results": {"notes": ["The remaining notes are on the crystal's structure and ground state.", "The crystal lies 27 meV per atom above another structure of this formula, one built by analogy with a form of Sr₃WO₆, in space group P1."]}, "run_times": {"this_property": ["HSE06 single point (20 atoms, 3×3×3 k-mesh): 34 s on 16 vCPUs (AMD EPYC).", "HSE06 DFPT permittivity and Born charges with their ground state (20 atoms, 3×3×3 k-mesh): 4.3 min on 32 vCPUs (AMD EPYC).", "Together these used 2.5 vCPU-hours."]}}